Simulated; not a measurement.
{"formula": "Ba2BiInO6", "space_group": "Fm-3m", "property": "Raman spectrum", "method": {"name": "harmonic modes at Γ, from force constants and Raman tensors by perturbation theory in r²SCAN, with Placzek's formula for a powder's areas at 532 nm and 300 K, off resonance", "program": "The DFT code, with our own scripts for the modes, their symmetries and their areas", "known_error": "In our tests on 40 insulators, half of 110 measured Raman lines were met within 1.4%, and nine in ten within 7%; none of those crystals had an imaginary mode at Γ."}, "notes": ["Strongest means of largest area. Widths aren't calculated, and a narrow line may stand taller.", "Only a few kinds of bond are examined in naming a mode's motion, so it may also stretch others.", "The k-points can move a metal's low modes far: in our tests a denser mesh raised one by half in one metal, and made a large imaginary one real in another.", "The vibrations are calculated without spin–orbit coupling, which can shift them with such heavy atoms.", "The remaining notes are on the crystal's structure and ground state.", "The ground state's two gaps alone don't show whether spin–orbit coupling has inverted the bands.", "The gap of an oxide of Zn, Cd, In or tetravalent Sn in r²SCAN is often half the real one."], "caution": "Some of these results are doubtful; see the notes after them.", "values": {"lines_allowed_by_symmetry": 4, "strongest_line_cm-1": null, "strongest_line_percent_of_area": null, "strongest_line_efficiency_1e-9_per_cm_per_sr": null, "total_efficiency_1e-9_per_cm_per_sr": null, "lines": [{"frequency_cm-1": 96, "symmetry": "T2g", "area_percent_of_strongest": null, "kinetic_energy_and_motion": "Ba 98%"}, {"frequency_cm-1": 300, "symmetry": "T2g", "area_percent_of_strongest": null, "kinetic_energy_and_motion": "O 98%"}, {"frequency_cm-1": 450, "symmetry": "Eg", "area_percent_of_strongest": null, "kinetic_energy_and_motion": "O 100%; stretches Bi–O and In–O"}, {"frequency_cm-1": 697, "symmetry": "A1g", "area_percent_of_strongest": null, "kinetic_energy_and_motion": "O 100%; stretches Bi–O and In–O"}], "optical_modes_by_where_symmetry_allows_them": {"Raman": "A1g + Eg + 2T2g", "infrared": "4T1u", "neither Raman nor infrared": "T1g + T2u"}, "mean_electronic_permittivity": null}, "structure": {"cell": {"a": 8.463}, "sites": [["Ba", "8c", 0.25, 0.25, 0.25], ["Bi", "4a", 0, 0, 0], ["In", "4b", 0.5, 0.5, 0.5], ["O", "24e", 0.247, 0, 0]], "relaxed_in": "r²SCAN", "starting_structure": "a calculated one from the Materials Cloud three-dimensional crystals database, as copied in the data set Massive Atomic Diversity"}, "ground_state": {"method": "r²SCAN", "program": "dft", "energy_above_hull_meV_per_atom": 0, "magnetic_order": "none"}, "notes_on_the_results": {"notes": ["In r²SCAN the crystal has almost no gap, so any laser would be in resonance.", "In r²SCAN the least direct gap is only 0.08 eV, under our limit of 0.7 eV, below which a response of third order depends strongly on the gap, and may not be converged. So the lines' areas, the permittivity and any longitudinal frequency are unsettled, and nothing that rests on them counts as a value.", "By the unsettled areas, the line of largest area, at 697 cm⁻¹ and of symmetry A1g, has an efficiency of 18781 × 10⁻⁹ per cm and steradian, and 99% of the area of all the lines. Together, they have 18992 × 10⁻⁹ per cm and steradian.", "In the vibration at 697 cm⁻¹, with the largest move of an atom taken as 0.1 Å, the first-order changes of length include +0.10 Å for Bi–O (2.09 Å long) and −0.10 Å for In–O (2.14 Å long).", "With a least direct gap of only 0.08 eV in r²SCAN, the Raman strengths are rough, and in our test a gap of 1.2 eV gave ZnO the wrong strongest line. They grow fast as a gap narrows, so any error in the gap shows in them, and a laser of 2.33 eV that is near the real gap, or above it, gives other strengths, by resonance.", "An imaginary frequency means that in r²SCAN the crystal would distort along that vibration. Moving the atoms along the vibration at 107i cm⁻¹ would lower the space group to I4/m, R-3 or C2/m, or further, depending on how its components are combined.", "An imaginary mode, T1g at 107i cm⁻¹, isn't Raman-active, and so isn't among the lines.", "Its harmonic spectrum, by frozen waves, has a mode of 106i cm⁻¹ at Γ, so the crystal may distort at 0 K, and all of this is for the undistorted structure."]}, "run_times": {"this_property": ["r²SCAN DFPT Γ-point phonons with their ground state (10 atoms, 9×9×9 k-mesh): 8.0 min on 16 vCPUs (Intel Xeon).", "r²SCAN DFPT Raman tensors and χ⁽²⁾ with their ground state (10 atoms, 4×4×4 k-mesh, 13×13×13 k-mesh for the density and further k-points of its own for the field's response): 7.3 min on 16 vCPUs (Intel Xeon).", "Together these used 4.1 vCPU-hours."]}}